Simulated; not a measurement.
{"formula": "Fe7Pt6", "space_group": "R-3m", "property": "electric field gradients and quadrupole couplings", "method": {"name": "r²SCAN", "program": "dft", "known_error": "In our tests on 74 crystals, none a known magnet or with a U, 83 quadrupole couplings lay typically 10% from the measured ones, but small ones can be far off, and in four salts with nearly degenerate d orbitals Fe's Mössbauer splittings were mostly 1.6 to 3 times too large."}, "notes": ["Spin–orbit coupling is left out, which can move the gradients at and beside Pt. In our tests it moved some heavy elements' by next to nothing, and Bi's in Bi₂Se₃ by over half.", "The gradients are those of the magnetic state, whose order, uneven filling of the orbitals or slight distortion can give a site a gradient or an asymmetry that the structure's symmetry forbids.", "The remaining notes are on the crystal's structure and ground state.", "r²SCAN puts the magnetic metals Cr, Fe and Co too low in energy beside many of their compounds, so one that has been made can seem unstable, most of all where that element is among its competing phases.", "r²SCAN can give a metal moments that are too large, or that the real one lacks, and can choose the wrong order."], "caution": "Some of these results are doubtful; see the notes after them.", "structure": {"cell": {"a": 4.832, "c": 26.088}, "sites": [["Fe", "3a", 0, 0, 0], ["Fe", "18h", 0.1659, 0.8341, 0.7439], ["Pt", "6c", 0, 0, 0.1673], ["Pt", "6c", 0, 0, 0.3458], ["Pt", "6c", 0, 0, 0.4513]], "relaxed_in": "r²SCAN", "starting_structure": "a calculated one from the Open Quantum Materials Database"}, "values": {"sites": null}, "ground_state": {"method": "r²SCAN", "program": "dft", "energy_above_hull_meV_per_atom": 129, "magnetic_order": "ferromagnetic"}, "notes_on_the_results": {"notes": ["The gradients are for atoms at rest. Vzz is the tensor's principal value of largest size, in 10²¹ V/m², and η its asymmetry. A site's number counts its element's sites in the structure's order. None is given as a value, since a gradient at Pt didn't settle.", "The gradient at Pt1 didn't settle, since its Vzz of about +0.20 changes by 0.09 on a coarser mesh of k-points.", "At Pt2, Vzz = −5.32 along c (towards a neighbouring Pt) and η = 0.", "At Pt3, Vzz = −9.85 along c (towards a neighbouring Pt) and η = 0.", "By Löwdin's projections, Pt2's d orbitals hold 9.07 electrons, and dxy + dx²−y² − (dxz + dyz)/2 − dz² is +0.01, with z along the axis of Vzz; Pt3's d orbitals hold 9.05 electrons, and dxy + dx²−y² − (dxz + dyz)/2 − dz² is +0.10, with z along the axis of Vzz. These counts move charge from anions to cations, so they compare only between sites with like neighbours, and to about 0.03 electron. A positive imbalance makes Vzz more positive, but uneven p orbitals, which aren't counted, often outweigh it.", "Vzz at other sites: Fe1 −8.64, Fe2 −6.94.", "At another element's site that isn't called unsure, a coarser mesh of k-points may change the gradient by up to a quarter, or by 0.04 × 10²¹ V/m² where it is small."]}, "run_times": {"this_property": ["r²SCAN single point with electric field gradients, 2 runs (13 atoms, spin-polarised, 800 eV cutoff): 74 s (500 k-points) and 2.0 min (1,323 k-points) on 16 vCPUs (AMD EPYC).", "r²SCAN single point (13 atoms, 500 k-points, spin-polarised): 32 s on 16 vCPUs (AMD EPYC).", "Together these used 61 vCPU-minutes."]}}